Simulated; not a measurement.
{"formula": "TbTaO4", "space_group": "C2/c", "property": "point defect", "of": {"defect": "W on Ta's site"}, "method": {"name": "r²SCAN supercell at one k-point, searched from several starting structures in PBEsol, relaxed in VASP, given its energies by single points in our DFT code, corrected for its size, and set against HSE06's band edges", "program": "VASP 6.6.1 for the supercells' structures, with our DFT code for their energies, our DFT code for the band edges and the permittivity, and pydefect 0.10.1 for the correction", "known_error": "Twenty donors' levels were 0.15 eV from measured ones on average, but the seven deeper than 0.1 eV were 0.4 off and the worst 1.4; formation energies were 0.5 eV off for Schottky and Frenkel pairs, nearly all in halides, and a like calculation of neutral oxygen vacancies was 0.8 eV off. All those tests but the oxygen vacancies' had VASP's energies for the supercells, and not our DFT code's. The cells weren't relaxed again in our DFT code, which would usually change the energies only slightly. A capture's relaxation and emission peak are more sensitive to that."}, "notes": ["Charges from +1 to −3 were calculated, in a supercell of 60 atoms whose images lie 9.9 Å apart. There, at one mean-value k-point, away from Γ, VASP relaxed 19 defect structures with PBEsol, and then, with r²SCAN, the best at each charge that the defect held. A relaxation stops, often at its first step in the second functional, once it is predicted to gain under 4 meV more in the first or 8 meV in the second, and that gain is counted. One that runs out of steps may have up to 50 meV left. The size correction (after Kumagai and Oba) uses a static permittivity of 13 to 30 by axis.", "The competing phases have Tb only as trivalent, so a real phase with another valence could raise the defect's least cost.", "Spin–orbit coupling is left out, though it is strong in the 5d shell of W, so any level or spin that involves that shell is less sure.", "The remaining notes are on the crystal's structure and ground state.", "Tb is calculated as trivalent, with its 4f electrons held in the core, so their moment and levels are left out. Its PAW file is pslibrary's, regenerated with an added f projector that was set by agreement with VASP.", "Tb's filled 4f level can really lie above the anions' bands, and narrow the gap greatly.", "The gap in r²SCAN is usually too narrow, unless a real 4f level lies inside it.", "The ground state's values with spin–orbit coupling are our DFT code's without it, plus the changes that VASP finds in r²SCAN, since our DFT code can't add it with our PAW files that hold 4f electrons in the core."], "caution": "Some of these results are doubtful; see the notes after them.", "structure": {"cell": {"a": 7.01, "b": 10.995, "c": 5.07, "beta": 130.61}, "sites": [["Tb", "4e", 0, 0.1313, 0.25], ["Ta", "4e", 0, 0.6017, 0.25], ["O", "8f", 0.1564, 0.2905, 0.6602], ["O", "8f", 0.2421, 0.4686, 0.21]], "relaxed_in": "r²SCAN", "starting_structure": "a calculated one from the Materials Project"}, "values": {"host_band_gap_eV": 5.71, "stable_charges": [1, 0, -1, -3], "further_charges_may_be_stable": true, "transition_levels": [{"charges": "+1/0", "above_valence_band_eV": 4.02, "below_conduction_band_eV": 1.69}, {"charges": "0/-1", "above_valence_band_eV": 4.71, "below_conduction_band_eV": 0.99}, {"charges": "-1/-3", "above_valence_band_eV": 5.47, "below_conduction_band_eV": 0.23}], "formation_energy_with_fermi_level_at_valence_band_top_eV": {"+1": -3.59, "0": 0.43, "-1": 5.14, "-2": 10.67, "-3": null}, "formation_energy_with_fermi_level_in_mid_gap_eV": -0.73, "growth_for_these_energies": {"favours_the_defect": "most", "chemical_potentials_from_elements_at_0_K_eV": {"W": 0.0, "Ta": -3.28}, "in_equilibrium_with": ["solid WO₂ from the Materials Project", "solid Tb₂WO₆ from the Materials Project"]}, "unpaired_electrons": {"+1": 0, "0": 1, "-1": 2, "-3": 0}, "capture_of_a_carrier": {"charge_before": 0, "captures": "hole", "zero_phonon_line_eV": 4.02, "relaxation_energy_eV": 0.97, "mean_phonon_energy_meV": 83, "huang_rhys_factor": 11.7, "classical_barrier_to_nonradiative_capture_eV": 2.39, "emission_peak_if_radiative_eV": 3.04, "emission_width_at_300_K_eV": 0.7}}, "ground_state": {"method": "r²SCAN", "program": "our DFT code", "energy_above_hull_meV_per_atom": 0, "magnetic_order_without_4f_moments": "none"}, "notes_on_the_results": {"notes": ["Aligned by the mean electrostatic potential, HSE06's valence-band top lies 0.71 eV below r²SCAN's, and its conduction-band bottom 0.35 eV above r²SCAN's, whose gap is 4.64 eV with the supercell's settings. These values leave out spin–orbit coupling, which narrows the ground state's gap by 0.04 eV. The 4f electrons of Tb are held in the core, so any band edge, level or trapping that they would bring is left out. Unless it is said below, a deep level stays put while those edges move, so its depth changes by that edge's shift.", "The formation energies and levels are from single points in our DFT code with r²SCAN, at the same k-point, on the structures that VASP relaxed: the perfect cell's and the defect's at charges of +1, 0, −1, −2 and −3. The elements' energies are our DFT code's too, as the chemical potentials are. The structures, the spins, the orbitals that decide which states count and the relaxation that follows a capture are VASP's. So are r²SCAN's own gap and band edges above, and the energy by which the perfect crystal traps a carrier, which therefore compares only roughly with the energies here. Our DFT code holds the 4f electrons of Tb in the core too, with an f projector that was set by agreement with VASP.", "The level (−1/−3) takes more than one electron at once, but there the charge −2 lies 0.05 eV higher, so near that a negative U isn't shown.", "At a charge of +1, it has 4 O at 1.79 to 1.87 Å, where Ta had 4 O at 1.86 to 1.94 Å. At a charge of 0, with one unpaired electron and 83% of the atoms' spin on one W, it has 4 O at 1.86 to 1.92 Å, where Ta had 4 O at 1.86 to 1.94 Å. At a charge of −1, with two unpaired electrons and 83% of the atoms' spin on one W, it has 6 O at 1.94 to 2.33 Å, where Ta had 6 O at 1.86 to 2.35 Å. At a charge of −3, it has 5 O at 1.92 to 2.26 Å, where Ta had 5 O at 1.86 to 2.35 Å, and lies 0.4 Å off the site.", "At a charge of 0 the defect can capture a hole from the valence-band top, which frees 4.02 eV. The atoms then move, by 1.7 amu^½ Å in mass-weighted distance, and give 0.97 eV to phonons, so the emission peaks at 3.04 eV. Of that relaxation, 0.38 eV is the correction for the cell's size, mostly for the ions' polarisation beyond it. The motion and its forces are only those within the cell. By the forces that set off that motion, the phonons' mean energy is 83 meV, and so the Huang–Rhys factor is 12. That makes the band 0.67 eV wide at half its height in the cold, and 0.70 eV at 300 K. The two states' parabolas cross 2.4 eV up, which is the classical barrier to capture without light. Any error in HSE06's gap passes into these energies. Stiff modes rule the phonons' mean energy, so the Huang–Rhys factor is a lower bound. This isn't the light of a transition within W's own d or f shells, which wasn't calculated. The hole is taken from its band's edge, though by this method it first traps itself in this crystal, by 0.45 eV, which would lower the zero-phonon line by as much. In our tests in GaN, this method's emission peaks were 0.15 to 0.9 eV too low.", "Where W has a partly filled d or f shell, its levels are less sure, since r²SCAN misplaces such a shell. That near the conduction-band bottom, and at so high a charge, (−1/−3) may not lie in the gap at all, given the error of the correction for the cell's size.", "O₂ is taken as no richer than at 1000 K and 1 bar, and all else is at 0 K. With the Fermi level less than 3.59 eV above the valence-band top, or near enough to the conduction-band bottom, its energy may be below zero, and if so it would form until it had pushed the Fermi level back.", "The level (−1/−3) lies inside r²SCAN's own conduction band, and would leave the gap if it moved with that edge to HSE06's. By this method, the last electron at a charge of −3 is bound hardly more deeply, if at all, than one that traps itself in the perfect crystal, which gains 0.62 eV with its self-interaction avoided. So it may belong or pass to the host, and that charge may not be stable. Each charge's spin was chosen at a k-point that splits degenerate levels, and in PBEsol unless another came close there, so a higher one may be the true one. Only the nearest neighbours are listed, so longer bonds may be left out. In such a compound of Ta, HSE06's gap may be too wide as well as too narrow, and the levels' depths err with it. The edges' error also passes into the formation energies of charged states, and of those with a shallow or localised carrier.", "Another form of this crystal is 4 meV per atom lower, so this one may be unstable to a distortion that this supercell can't hold.", "At one or more charges, the potentials at the distant atoms, on which the correction for the supercell's size is aligned, disagree among themselves. So that correction is unusually uncertain there, and the values that it's likeliest to spoil aren't given."]}, "run_times": {"this_property": ["Our DFT code, r²SCAN single point (12 atoms, 75 k-points): 6 s on 4 vCPUs (AMD EPYC).", "Our DFT code, HSE06 single point with band energies (12 atoms, 45 k-points, bands at 5 k-points): 50 s on 16 vCPUs (AMD EPYC).", "Our DFT code, r²SCAN single point with band energies (12 atoms, 128 k-points, bands at 4 k-points): 6 s on 4 vCPUs (AMD EPYC).", "Our DFT code, r²SCAN DFPT Γ-point phonons, permittivity and Born charges with their ground state (12 atoms, 75 k-points, 144-point k-mesh for the field's response in a reduced basis, 672-point k-mesh for the sum of the electric susceptibility): 3.7 min on 16 vCPUs (AMD EPYC).", "pydefect, finite-size charge corrections, 23 runs: 2 s each on 4 vCPUs (Intel Xeon), summing to 46 s.", "Our DFT code, r²SCAN single point, 6 runs (60 atoms, 1 k-point): from 5 s (charged cell) to 53 s (spin-polarised, charged cell) on 16 vCPUs (Intel Xeon), summing to 3.0 min.", "Its runs, timed or not, include those on the perfect crystal, and any on an element, but not those behind its hull of competing phases."]}}